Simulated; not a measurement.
{"formula": "Sc5Ga", "space_group": "Cm", "property": "orbital make-up of the electronic states", "method": {"name": "r²SCAN, with Löwdin's projections of the states", "program": "our DFT code", "known_error": "In our tests on 61 crystals, our DFT code and VASP agreed within 0.05 eV on a centre and 1 point on a share nine times in ten, but another choice of orbitals often changes a share by 10 to 60% of itself, and typically moves a centre by 0.1 eV, or by 0.3 for an early metal's d and 0.7 for a metal's p."}, "notes": ["Our DFT code projects the states on free atoms' orbitals, made orthogonal by Löwdin's method, and our own script averages over energy, so counts and shares are approximate.", "A shell's centre is the mean energy of the middle 80% of its filled states, over all its element's atoms, and its marks are the means around their 10% and 90% points. Its count includes its share of the bonds, so a formally empty shell has one too.", "Energies are from the Fermi level, and states are counted down to −17 eV. A shell may have gaps between its marks, so its centre is a mean and needn't be a level. Weight in a distant band can pull a mark far out, and the centre too.", "Densities of states are of both spins, and are converged to about 5%, except beside narrow peaks and in dips. Those at the Fermi level are averaged over about 0.1 eV, so beside a steep edge they take in its tail.", "The rest of the states lies in shells that aren't named, such as most elements' outer s, or in no orbital, as between the atoms. Most metals' empty p shells aren't projected on, so their neighbours' counts and shares take in part of that weight.", "The d shell of Sc is wide enough to take in part of the neighbours' states, so its weight in the filled states and at the Fermi level can be too high.", "The remaining notes are on the crystal's structure and ground state.", "r²SCAN can give a metal moments that are too large, or that the real one lacks, and can choose the wrong order."], "caution": "The crystal's structure or ground state is in some doubt; see the notes after the results.", "structure": {"cell": {"a": 11.614, "b": 3.302, "c": 8.387, "beta": 121.24}, "sites": [["Sc", "2a", 0, 0, 0], ["Sc", "2a", 0.0312, 0, 0.3784], ["Sc", "2a", 0.2655, 0, 0.977], ["Sc", "2a", 0.4674, 0, 0.6661], ["Sc", "2a", 0.7443, 0, 0.3072], ["Ga", "2a", 0.7459, 0, 0.6638]], "relaxed_in": "r²SCAN", "starting_structure": "a calculated one from the Alexandria database"}, "values": {"filled_shells": {"Sc 3d": {"electrons_per_atom": 1.9, "centre_eV": -1.02, "lower_mark_eV": -2.6, "upper_mark_eV": -0.3}, "Ga 4s": {"electrons_per_atom": 1.3, "centre_eV": -6.23, "lower_mark_eV": -7.5, "upper_mark_eV": -3.2}, "Ga 4p": {"electrons_per_atom": 2.7, "centre_eV": -1.98, "lower_mark_eV": -4.2, "upper_mark_eV": -0.6}}, "states_at_the_fermi_level_per_eV_per_atom": 0.58, "mean_states_per_eV_per_atom_in_ranges_from_the_fermi_level": {"−1.5 to 0 eV": 1.04, "−0.3 to 0 eV": 0.6, "0 to 0.3 eV": 0.95, "0 to 1.5 eV": 1.3}, "shares_at_the_fermi_level_percent": {"Sc 3d": 81, "Ga 4p": 7, "the rest": 12}, "states_at_the_fermi_level_per_eV_per_atom_of_its_element": {"Sc 3d": 0.57, "Ga 4s": 0.013, "Ga 4p": 0.23}}, "ground_state": {"method": "r²SCAN", "program": "our DFT code", "energy_above_hull_meV_per_atom": 86, "magnetic_order": "antiferromagnetic"}, "notes_on_the_results": {"notes": ["Within 1.5 eV of the Fermi level the density of states, per eV and atom and averaged over about 0.1 eV, is highest (1.90) at the upper end of that range. Within 1.5 eV of the Fermi level it is lowest (0.47) at −0.10 eV.", "The remaining notes are on the crystal's structure and ground state.", "Another structure of this formula, one from Alexandria in space group Cmmm, lies 5 meV per atom below the crystal."]}, "run_times": {"this_property": ["Our DFT code, r²SCAN single point with density of states (12 atoms, 220 k-points, 1,120-point k-mesh for the density of states, spin-polarised): 11 min on 16 vCPUs (Intel Xeon)."]}}